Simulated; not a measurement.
{"formula": "CaAgPO4", "space_group": "Cmcm", "property": "quasiparticle band gap", "method": {"name": "G₀W₀ from r²SCAN with the DFT code's correction for the incomplete basis, without phonons or spin–orbit coupling, but for the values that name the coupling", "program": "The DFT code, with the basis correction from", "known_error": "In our tests on 29 compounds of Ag, G₀W₀ from r²SCAN with the basis correction and the self-energy's diagonal alone missed 16 measured band gaps by 0.2 eV on average (by 7% in the median) and by 0.4 at worst, and was too wide in 4 and too narrow in 12. It lay from 0.27 eV below to 0.70 eV above the 13 measured optical gaps, which excitons can lower, and differed from them by 9% in the median. Spin–orbit coupling was included in those tests."}, "notes": ["For the gap with spin–orbit coupling, each band edge is moved as the coupling moves it in r²SCAN.", "Excitons absorb light below this gap: by some tens of meV in a covalent semiconductor, by up to several tenths of an eV in an oxide, and by 1 to 4 eV where molecular ions or separate groups, such as NO₂⁻ or VO₄³⁻, hold them.", "Coordinates of k are in the reciprocal axes of the conventional cell."], "values": {"band_gap_eV": 4.99, "gap_type": "indirect", "valence_top_at": "zone-boundary point k = (0, 1, 0.5)", "conduction_bottom_at": "Γ", "least_direct_gap_eV": 5.88, "least_direct_gap_at": "Γ", "numerical_error_eV": 0.33, "quasiparticle_weight_at_valence_top": 0.79, "quasiparticle_weight_at_conduction_bottom": 0.85, "gap_between_the_same_states_in_r²SCAN_eV": 2.54, "gap_between_the_same_states_with_bare_exchange_eV": null, "band_gap_with_spin_orbit_eV": 4.96, "least_direct_gap_with_spin_orbit_eV": 5.75}, "structure": {"cell": {"a": 5.625, "b": 9.147, "c": 6.992}, "sites": [["Ag", "4c", 0, 0.3144, 0.25], ["Ca", "4a", 0, 0, 0], ["P", "4c", 0, 0.6554, 0.25], ["O", "8f", 0, 0.2467, 0.5721], ["O", "8g", 0.2236, 0.5541, 0.25]], "relaxed_in": "r²SCAN", "starting_structure": "a calculated one, made by putting other elements into a structure from the Materials Project or the Crystallography Open Database and relaxing it with the learned potential PET-OMat"}, "ground_state": {"method": "r²SCAN", "program": "dft", "energy_above_hull_meV_per_atom": 21, "band_gap_eV": 2.54, "magnetic_order": "none"}, "notes_on_the_results": {"notes": ["On 45 k-points, with the screening and the empty bands cut off at 100 eV, G₀W₀'s gap is an unconverged 4.18 eV between the final edge states. Extrapolating the mesh, from 24 and 45 points, changes that by −0.01 eV. The DFT code's own correction for the incomplete basis, taken from two further runs on that finer mesh, one without it and one with it and with the program's own choice of bands and screening cutoff, changes it by +0.82 eV. An edge lies between the mesh's points, where the correction is interpolated. The numerical error is about ±0.33 eV, mostly from the basis. The basis's share of that error isn't measured for this crystal, but is taken as 40% of the correction, and at least 0.25 eV.", "An edge lies at a k-point that only the coarser mesh has, so the gap with bare exchange isn't given.", "The compact d levels of Ag converge very slowly with the basis in GW, so where they form a band edge, the gap rests on the DFT code's correction for that basis, and may be off by a few tenths of an eV.", "As is usual, this G₀W₀ takes only the self-energy's diagonal, and linearises the quasiparticle equation. The weights Z are from the runs without the basis correction.", "The DFT code gives the quasiparticle levels and their correction for the basis, and our own scripts extrapolate them in k-points and interpolate them onto a denser mesh of k-points."]}, "run_times": {"this_property": ["G₀W₀@r²SCAN quasiparticle energies with their ground state (14 atoms, 24 k-points, 466 bands, 100 eV screening cutoff): 70 s on 4 vCPUs (Intel Xeon).", "G₀W₀@r²SCAN quasiparticle energies with their ground state (14 atoms, 45 k-points, 466 bands, 100 eV screening cutoff): 19 s on 16 vCPUs (Intel Xeon).", "r²SCAN single point with band energies, 2 runs (14 atoms, 60 k-points): 17 s (bands at 1 k-point) and 22 s (bands at 17 k-points) on 4 vCPUs (Intel Xeon).", "G₀W₀@r²SCAN quasiparticle energies without the basis correction, with their ground state (14 atoms, 45 k-points, 466 bands, 100 eV screening cutoff): 2.2 min on 4 vCPUs (Intel Xeon).", "G₀W₀@r²SCAN quasiparticle energies with the basis correction, with their ground state (14 atoms, 45 k-points, 307 bands, 100 eV screening cutoff): 93 s on 4 vCPUs (Intel Xeon).", "r²SCAN+SOC single point with band energies (14 atoms, 60 k-points, with a search for the band edges over many further k-points): 20 s on 16 vCPUs (Intel Xeon).", "Together these used 33 vCPU-minutes."]}}